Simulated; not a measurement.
{"formula": "RhPd2Ga8", "space_group": "C2/m", "property": "electric field gradients and quadrupole couplings", "method": {"name": "r²SCAN", "program": "our DFT code", "known_error": "In our tests on 74 crystals, 83 quadrupole couplings of various elements lay typically 10% from the measured ones, and within 25% four times in five, though small ones can be far off."}, "notes": ["The gradients are for atoms at rest. Vzz is the tensor's principal value of largest size. A coupling is the size of eQVzz/h, for the isotope's tabulated quadrupole moment Q (Stone, IAEA, INDC(NDS)-0833, 2021). A site's number counts its element's sites in the structure's order.", "The gradient at Pd is what is left of large parts that cancel. In our repeats of gradients over 0.3 × 10²¹ V/m² that passed our other checks, our DFT code's and VASP's sizes differed by over a quarter at 3 of 36 sites of Pd and 12 of 55 of Pt."], "caution": "Some of these results are doubtful; see the notes after them.", "structure": {"cell": {"a": 17.293, "b": 4.012, "c": 5.277, "beta": 102.44}, "sites": [["Rh", "2a", 0, 0, 0], ["Pd", "4i", 0.3058, 0, 0.3751], ["Ga", "4i", 0.1128, 0, 0.7794], ["Ga", "4i", 0.136, 0, 0.307], ["Ga", "4i", 0.2842, 0, 0.8693], ["Ga", "4i", 0.4798, 0, 0.7107]], "relaxed_in": "r²SCAN", "starting_structure": "a calculated one from the Alexandria database"}, "values": {"sites": {"Rh": {"Vzz_1e21_V_per_m2": 0.92, "asymmetry": 0.16}, "Pd": {"Vzz_1e21_V_per_m2": -1.19, "asymmetry": 0.42, "isotope": "105Pd", "quadrupole_coupling_size_MHz": 19.0, "highest_NQR_line_MHz": 5.52}, "Ga1": {"Vzz_1e21_V_per_m2": -10.4, "asymmetry": 0.34, "Vzz_axis": "towards a neighbouring Rh", "isotope": "69Ga", "quadrupole_coupling_size_MHz": 43.2, "highest_NQR_line_MHz": 22.0}, "Ga2": {"Vzz_1e21_V_per_m2": -3.26, "asymmetry": 0.78, "Vzz_axis": "at 15° to its shortest bond (to Rh)", "isotope": "69Ga", "quadrupole_coupling_size_MHz": 13.5, "highest_NQR_line_MHz": 7.39}, "Ga3": {"Vzz_1e21_V_per_m2": 6.09, "asymmetry": 0.45, "Vzz_axis": "towards a neighbouring Ga", "isotope": "69Ga", "quadrupole_coupling_size_MHz": 25.2, "highest_NQR_line_MHz": 13.0}, "Ga4": {"Vzz_1e21_V_per_m2": 11.9, "asymmetry": 0.19, "Vzz_axis": "at 77° to its shortest bond (to Ga)", "isotope": "69Ga", "quadrupole_coupling_size_MHz": 49.2, "highest_NQR_line_MHz": 24.7}}}, "ground_state": {"method": "r²SCAN", "program": "our DFT code", "energy_above_hull_meV_per_atom": 60, "magnetic_order": "none"}, "notes_on_the_results": {"notes": ["By Löwdin's projections, Ga1's p orbital along the axis of Vzz holds 0.77 electrons, and the two across it 0.57 each on average; Ga3's p orbital along the axis of Vzz holds 0.58 electrons, and the two across it 0.74 each on average; Ga4's p orbital along the axis of Vzz holds 0.50 electrons, and the two across it 0.70 each on average. These counts move charge from anions to cations, so they compare only between sites with like neighbours, and to about 0.03 electron. In our tests an imbalance of under 0.2 electron followed the gradient poorly.", "At Rh and Pd, a coarser mesh of k-points may change the gradient by up to a quarter, or by 0.04 × 10²¹ V/m² where it is small."]}, "run_times": {"this_property": ["Our DFT code, r²SCAN single point with electric field gradients, 2 runs (11 atoms): 18 s (1,080 k-points) and 21 s (576 k-points) on 16 vCPUs.", "Our DFT code, r²SCAN single point (11 atoms, 630 k-points): 17 s on 16 vCPUs (AMD EPYC).", "Together these used 15 vCPU-minutes."]}}